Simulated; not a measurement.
{"formula": "SrAsH", "space_group": "R3m", "property": "band gap under pressure", "method": {"name": "r²SCAN, from cells of slightly less and more volume with the shape and atoms relaxed, at 0 K", "program": "dft", "known_error": "In our tests of r²SCAN on nine mostly stiff crystals without moments, the gap's dE/d ln V was on average 1.0 eV from the measured one and its dE/dP 7 meV per GPa, though a soft crystal's error per GPa can be many times that."}, "structure": {"cell": {"a": 4.764, "c": 10.241}, "sites": [["Sr", "3a", 0, 0, 0], ["As", "3a", 0, 0, 0.4996], ["H", "3a", 0, 0, 0.6498]], "relaxed_in": "r²SCAN", "starting_structure": "a calculated one from the Alexandria database"}, "values": {"gap_slope_with_pressure_meV_per_GPa": -63.5, "gap_slope_with_log_volume_eV": 2.31, "least_direct_gap_slope_with_log_volume_eV": 1.41, "hydrostatic_bulk_modulus_GPa": 36.5}, "ground_state": {"method": "r²SCAN", "program": "dft", "energy_above_hull_meV_per_atom": 0, "band_gap_eV": 1.01, "magnetic_order": "none"}, "notes_on_the_results": {"notes": ["With 2% less and more volume (steps of 0.02 in ln V), and the shape and atoms relaxed, the pressure changes by +0.76 and −0.70 GPa, which is a bulk modulus of 36.5 GPa. Each 1% of volume changes a by 0.30% and c by 0.40%.", "The r²SCAN gap changes by −47 meV when squeezed and by +45 meV when stretched, so dE/d ln V is 2.31 eV and dE/dP is −63.5 meV per GPa.", "The least direct gap changes by −29 meV when squeezed and by +27 meV when stretched, so its dE/d ln V is 1.41 eV and its dE/dP is −38.8 meV per GPa.", "The remaining notes are on the crystal's structure and ground state.", "At its size, the gap in r²SCAN is typically 20 to 40% too narrow, by our tests, and can be under half the real one."]}, "run_times": {"this_property": ["r²SCAN relaxation in a fixed cell, 5 runs (3 atoms, 676 k-points): from 8 s (1 step) to 14 s (4 steps) on 4 vCPUs (Intel Xeon), summing to 50 s.", "r²SCAN single point with band energies, 3 runs (3 atoms, bands at 61 k-points): from 4 s (5×5×5 k-mesh) to 5 s (175 k-points) on 4 vCPUs (Intel Xeon), summing to 14 s.", "Together these used 4.3 vCPU-minutes."]}}